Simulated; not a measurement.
{"material": "amorphous SiO₂/largely crystalline HfO₂ with an oxide layer of 75% Ba and 25% Sr", "family": "dipole layers between amorphous silica and largely crystalline hafnia", "design": {"dopant": "Sr", "codopant": "Ba", "share": 75}, "added_cations_1e14_per_cm2": {"Ba": 5.44, "Sr": 1.81}, "method": "Learned potentials made this structure. NEP89 quenched the two films, and PET-MAD relaxed them, and then, with every mass set to 25 u, melted the middle of the stack at 5000 K, held it at 3200 K for 4.5 ps, cooled it to 1400 K in 9 ps and then to 100 K, and relaxed it. r²SCAN at 500 eV (PAW, Γ point, dipole correction) then relaxed it for up to 12 steps, towards 0.12 eV/Å. Atoms tagged 0 stayed where the potentials put them, and those tagged 2 moved as one body. The undoped stacks' and crystalline oxides' values were calculated beforehand in the DFT code, with the same PAW files. A threshold shift is the vacuum step of a blank, which is the same stack with a layer of HfO₂, less this stack's.", "check_against_measurements": "This method missed its check: for six elements, differences between mean shifts were 0.32 V off, where 0.25 was allowed and predicting no change gives 0.44. That supports a large change's direction, and not its size. The other quantities are unchecked. No measured shift was compared for Ba. Measured with Sr alone, in other stacks: the most negative of five caps of unknown dose (Kirsch et al., Applied Physics Letters, 2008), whose shifts were 0.25 to 0.6 V in size (Sivasubramani et al., VLSI Symposium 2007).", "limits": "There is no silicon channel, gate metal or fixed charge, and the layer was put at the interface by hand. The potentials have no explicit long-range electrostatics. PET-MAD's energies favour large dipoles more than r²SCAN's do, so it probably exaggerates differences between layers. The slab's free faces can set its gap. The melt's height is fixed by an assumed volume for each oxide, which the added thickness mostly repeats.", "note": "This is one small glass. Its step scatters from glass to glass by 0.6 to 1.2 V, depending on the layer, so only the mean of many is a prediction. A state's shares are as the DFT code divides it among the atoms, and another division would give other shares.", "zero_of_the_shifts": "The blank only adds HfO₂ to HfO₂, which should shift nothing, yet its vacuum step lies 0.26 ± 0.05 V from that of the stack with no layer, for an unknown cause. So the zero of these shifts is unsure by about that much, and those from the blank were mostly more negative than the measured ones.", "threshold_shift_of_all_cells_V": {"mean": -1.369, "standard_error": 0.078, "cells": 128, "mean_from_the_stack_with_no_layer": -1.104}, "r2SCAN": {"vacuum_step_hafnia_less_silica_eV": 1.375, "slab_gap_eV": 3.289, "highest_filled_state_shares": {"O": 0.95, "Si": 0.0, "Hf": 0.04, "Ba": 0.01, "Sr": 0.0}, "lowest_empty_state_shares": {"O": 0.7, "Si": 0.26, "Hf": 0.0, "Ba": 0.04, "Sr": 0.0}, "threshold_shift_V": -1.829, "largest_force_left_eV_per_angstrom": 0.093, "dopants": {"Ba": {"effective_coordination_number": 5.42, "oxygen_bond_angstrom": 2.686, "share_of_its_oxygens_on_Si": 0.52, "share_of_its_oxygens_on_Hf": 0.56}, "Sr": {"effective_coordination_number": 4.74, "oxygen_bond_angstrom": 2.512, "share_of_its_oxygens_on_Si": 0.1, "share_of_its_oxygens_on_Hf": 1.0}}, "Si_O_Si_bridges": 43, "oxygens_on_one_Si": 10, "O_O_bonds": 0}, "structure_from_the_learned_potentials": {"cell_angstrom": [10.5, 10.5, 30.0], "elements": "O O Si Si Si O O O Si O O Si O O Si O Si O Si Si O O O O O Si O Si O O O O Si O Si Si O O Si O O O O Si O O O O O O Si O O Si O O O O O O Si O Si O Si Si O O O Si Si O O O O O O O Hf O O Hf O Hf O Hf Hf O Hf O Hf Hf O O Hf O O O Hf O O O O O O Hf O O Hf O O Hf O O Hf O Hf O Hf O Hf Hf Hf O Hf O Hf O O O Hf O O O O O O O O O Hf O O Hf O Ba O O Ba O Ba O O O Ba Ba O Sr Sr Ba", "tags": "1110001110011001101110100001111000000010001001111010111100111110101110002211112111212211122112112221222112211121111121111221221112121211221111121111111111111111", "positions_angstrom": [[4.205, 6.262, 12.518], [9.57, 0.516, 10.931], [0.528, 6.45, 11.209], [5.177, 0.056, 7.043], [10.236, 8.836, 7.429], [8.065, 0.122, 8.742], [0.919, 6.793, 14.552], [1.378, 1.62, 10.642], [6.814, 8.849, 14.391], [1.141, 4.42, 7.823], [4.697, 5.555, 5.863], [0.334, 1.068, 11.806], [7.117, 10.06, 13.349], [2.021, 5.082, 5.458], [1.091, 3.98, 6.256], [0.956, 7.877, 11.75], [4.084, 7.586, 13.48], [6.965, 6.523, 7.006], [9.004, 9.928, 9.879], [4.809, 4.097, 9.492], [1.165, 6.219, 9.734], [5.476, 10.496, 8.606], [7.849, 6.803, 9.307], [4.266, 1.364, 6.644], [8.49, 2.088, 7.014], [3.159, 6.142, 5.988], [2.283, 10.496, 5.673], [5.32, 1.022, 9.894], [0.971, 5.278, 12.227], [3.791, 0.958, 10.444], [5.34, 4.596, 10.939], [9.384, 10.019, 6.633], [2.674, 8.983, 6.186], [4.204, 9.258, 6.764], [2.622, 1.268, 6.656], [8.585, 3.684, 6.67], [8.774, 4.814, 7.85], [2.877, 6.382, 7.576], [2.357, 0.645, 9.781], [6.706, 0.15, 6.437], [2.934, 7.616, 5.304], [1.292, 8.655, 7.018], [4.848, 1.189, 13.477], [8.154, 0.487, 7.164], [1.854, 2.555, 6.078], [8.252, 8.828, 10.811], [3.207, 4.495, 9.434], [8.22, 8.031, 14.599], [5.309, 2.56, 9.379], [9.471, 7.399, 7.236], [0.779, 5.312, 13.913], [7.084, 4.106, 6.079], [6.818, 6.654, 11.652], [6.332, 0.946, 12.88], [6.283, 0.83, 11.171], [6.276, 9.388, 15.796], [10.009, 3.853, 5.823], [5.543, 4.683, 8.226], [2.141, 9.603, 10.257], [9.403, 6.414, 11.254], [8.055, 7.231, 10.821], [6.244, 4.745, 13.418], [1.946, 9.122, 11.808], [2.164, 1.002, 8.216], [5.693, 5.598, 12.222], [2.068, 5.464, 8.639], [1.848, 4.231, 14.39], [3.288, 8.75, 12.622], [5.645, 7.961, 13.68], [8.352, 6.4, 7.869], [6.032, 5.204, 6.753], [10.206, 9.215, 9.01], [9.36, 3.288, 23.051], [1.854, 10.149, 22.432], [9.567, 1.573, 20.978], [7.844, 5.532, 16.474], [5.576, 8.96, 19.784], [0.985, 8.935, 16.353], [3.296, 8.549, 22.881], [3.082, 8.214, 20.874], [4.871, 6.155, 19.208], [7.793, 9.118, 19.153], [9.938, 8.632, 24.696], [5.984, 3.717, 21.841], [1.884, 1.554, 24.357], [3.065, 1.512, 22.694], [9.268, 6.521, 15.681], [4.988, 5.641, 21.91], [2.04, 7.006, 16.469], [4.114, 3.331, 22.847], [8.671, 1.369, 22.846], [0.473, 0.059, 20.802], [9.592, 10.308, 19.101], [6.795, 4.705, 23.591], [5.946, 10.276, 21.726], [7.696, 4.443, 21.146], [9.751, 6.982, 22.81], [7.197, 7.695, 24.622], [5.922, 6.569, 23.67], [1.7, 10.18, 19.11], [9.865, 10.124, 22.556], [1.489, 3.504, 22.557], [1.965, 8.6, 24.511], [7.274, 2.95, 18.403], [3.483, 7.484, 14.947], [0.611, 6.875, 24.271], [1.708, 6.764, 22.572], [1.817, 1.638, 21.02], [5.861, 7.099, 20.621], [2.556, 5.063, 20.707], [1.877, 4.979, 24.58], [5.487, 1.878, 18.88], [10.12, 3.214, 18.96], [7.058, 0.48, 18.896], [8.815, 1.728, 18.66], [4.317, 0.539, 17.91], [8.704, 5.192, 22.812], [3.178, 5.501, 17.049], [1.026, 3.501, 20.438], [9.688, 4.997, 14.253], [1.279, 6.819, 20.552], [3.008, 5.125, 22.872], [0.496, 3.337, 24.251], [4.996, 3.422, 20.116], [8.367, 8.492, 23.217], [9.88, 1.372, 24.539], [3.668, 9.581, 19.133], [10.428, 5.303, 20.748], [4.769, 3.234, 17.509], [7.364, 10.285, 23.215], [3.791, 4.52, 18.748], [9.901, 5.163, 24.592], [2.181, 3.348, 18.838], [5.381, 8.34, 22.434], [7.379, 6.834, 22.193], [0.135, 8.456, 20.422], [3.926, 6.715, 23.932], [4.292, 10.473, 23.119], [7.741, 9.201, 21.114], [4.578, 0.754, 20.549], [0.354, 8.845, 18.251], [6.748, 1.826, 22.011], [8.992, 8.375, 17.475], [0.672, 10.222, 24.145], [7.343, 7.143, 19.267], [0.946, 3.306, 16.665], [0.22, 5.885, 16.845], [7.357, 2.069, 13.365], [5.613, 6.971, 16.896], [9.302, 1.55, 16.758], [6.802, 3.284, 15.697], [0.048, 2.212, 12.826], [1.452, 7.178, 18.57], [3.485, 8.439, 17.517], [3.11, 3.102, 12.567], [8.572, 3.755, 12.163], [1.148, 10.334, 12.571], [8.599, 5.124, 18.962], [9.454, 10.143, 15.374], [3.766, 10.265, 15.614]]}, "structure_after_r2SCAN": {"cell_angstrom": [10.5, 10.5, 30.0], "elements": "O O Si Si Si O O O Si O O Si O O Si O Si O Si Si O O O O O Si O Si O O O O Si O Si Si O O Si O O O O Si O O O O O O Si O O Si O O O O O O Si O Si O Si Si O O O Si Si O O O O O O O Hf O O Hf O Hf O Hf Hf O Hf O Hf Hf O O Hf O O O Hf O O O O O O Hf O O Hf O O Hf O O Hf O Hf O Hf O Hf Hf Hf O Hf O Hf O O O Hf O O O O O O O O O Hf O O Hf O Ba O O Ba O Ba O O O Ba Ba O Sr Sr Ba", "tags": "1110001110011001101110100001111000000010001001111010111100111110101110002211112111212211122112112221222112211121111121111221221112121211221111121111111111111111", "positions_angstrom": [[4.124, 6.199, 12.382], [9.578, 0.502, 10.923], [0.487, 6.449, 11.169], [5.177, 0.056, 7.043], [10.236, 8.836, 7.429], [8.065, 0.122, 8.742], [0.807, 6.862, 14.405], [1.357, 1.653, 10.64], [6.692, 8.811, 14.243], [1.141, 4.42, 7.823], [4.697, 5.555, 5.863], [0.335, 1.066, 11.812], [6.892, 9.99, 13.146], [2.021, 5.082, 5.458], [1.091, 3.98, 6.256], [0.888, 7.899, 11.666], [4.003, 7.528, 13.352], [6.965, 6.523, 7.006], [9.0, 9.918, 9.885], [4.777, 4.081, 9.465], [1.135, 6.233, 9.688], [5.476, 10.496, 8.606], [7.822, 6.834, 9.278], [4.266, 1.364, 6.644], [8.49, 2.088, 7.014], [3.159, 6.142, 5.988], [2.283, 10.496, 5.673], [5.277, 1.043, 9.871], [0.927, 5.272, 12.165], [3.774, 0.922, 10.452], [5.361, 4.528, 10.893], [9.384, 10.019, 6.633], [2.674, 8.983, 6.186], [4.204, 9.258, 6.764], [2.622, 1.268, 6.656], [8.585, 3.684, 6.67], [8.774, 4.814, 7.85], [2.877, 6.382, 7.576], [2.332, 0.668, 9.792], [6.706, 0.15, 6.437], [2.934, 7.616, 5.304], [1.292, 8.655, 7.018], [4.791, 1.29, 13.383], [8.154, 0.487, 7.164], [1.854, 2.555, 6.078], [8.229, 8.82, 10.797], [3.192, 4.519, 9.428], [8.132, 8.067, 14.385], [5.18, 2.536, 9.254], [9.471, 7.399, 7.236], [0.643, 5.356, 13.858], [7.084, 4.106, 6.079], [6.78, 6.608, 11.593], [6.268, 0.972, 12.821], [6.288, 0.967, 11.107], [6.138, 9.372, 15.63], [10.009, 3.853, 5.823], [5.543, 4.683, 8.226], [2.092, 9.614, 10.178], [9.367, 6.396, 11.198], [8.024, 7.221, 10.808], [6.124, 4.691, 13.368], [1.917, 9.11, 11.724], [2.164, 1.002, 8.216], [5.642, 5.568, 12.166], [2.068, 5.464, 8.639], [1.71, 4.277, 14.358], [3.295, 8.71, 12.446], [5.574, 7.818, 13.582], [8.352, 6.4, 7.869], [6.032, 5.204, 6.753], [10.206, 9.215, 9.01], [9.076, 3.296, 22.847], [1.57, 10.156, 22.228], [9.227, 1.518, 20.74], [7.661, 5.543, 16.325], [5.314, 8.957, 19.583], [0.792, 9.042, 16.16], [3.012, 8.557, 22.676], [2.808, 8.228, 20.667], [4.647, 6.134, 19.018], [7.532, 9.114, 18.979], [9.654, 8.64, 24.491], [5.698, 3.723, 21.667], [1.601, 1.562, 24.153], [2.782, 1.52, 22.49], [9.071, 6.626, 15.655], [4.704, 5.651, 21.711], [1.882, 7.024, 16.323], [3.83, 3.338, 22.642], [8.387, 1.377, 22.642], [0.19, 0.057, 20.606], [9.311, 10.282, 18.823], [6.511, 4.713, 23.387], [5.66, 10.287, 21.536], [7.395, 4.462, 20.945], [9.467, 6.99, 22.605], [6.913, 7.703, 24.418], [5.638, 6.577, 23.466], [1.442, 10.184, 18.929], [9.581, 10.132, 22.351], [1.205, 3.512, 22.353], [1.682, 8.608, 24.306], [7.007, 2.96, 18.281], [3.353, 7.471, 14.788], [0.327, 6.883, 24.066], [1.424, 6.772, 22.368], [1.5, 1.651, 20.818], [5.596, 7.101, 20.435], [2.284, 5.092, 20.482], [1.593, 4.987, 24.376], [5.209, 1.873, 18.72], [9.849, 3.208, 18.796], [6.781, 0.481, 18.752], [8.529, 1.729, 18.527], [4.075, 0.524, 17.722], [8.42, 5.2, 22.607], [3.012, 5.529, 16.862], [0.778, 3.532, 20.234], [9.558, 5.04, 14.131], [1.002, 6.841, 20.356], [2.724, 5.133, 22.667], [0.212, 3.345, 24.047], [4.698, 3.411, 19.943], [8.083, 8.5, 23.013], [9.596, 1.38, 24.334], [3.405, 9.589, 18.963], [10.156, 5.32, 20.544], [4.529, 3.224, 17.331], [7.08, 10.293, 23.01], [3.546, 4.516, 18.563], [9.617, 5.171, 24.388], [1.921, 3.36, 18.63], [5.097, 8.348, 22.229], [7.096, 6.85, 21.99], [-0.151, 8.467, 20.201], [3.642, 6.723, 23.728], [4.008, 10.481, 22.914], [7.472, 9.202, 20.91], [4.252, 0.736, 20.358], [0.122, 8.861, 18.029], [6.455, 1.827, 21.78], [8.81, 8.228, 17.204], [0.388, 10.23, 23.94], [7.089, 7.156, 19.065], [0.633, 3.296, 16.518], [0.08, 5.87, 16.65], [7.382, 1.966, 13.389], [5.403, 6.938, 16.74], [8.964, 1.61, 16.587], [6.667, 3.234, 15.649], [-0.014, 2.14, 12.885], [1.229, 7.214, 18.376], [3.282, 8.441, 17.322], [3.136, 3.248, 12.656], [8.527, 3.732, 12.2], [1.173, 10.324, 12.522], [8.317, 5.121, 18.824], [9.265, 10.262, 15.141], [3.596, 10.237, 15.451]]}, "run_times": ["melt and quench of 2 cells with the learned potential PET-MAD, 64 runs (160 atoms): 3,698 to 8,943 s each on 4 vCPUs (AMD EPYC, Intel Xeon).", "r²SCAN relaxation, 128 runs (160 atoms): 133 to 767 s each on 16 vCPUs (AMD EPYC, Intel Xeon).", "HSE06 single point, 4 runs (160 atoms): 456 to 1,087 s each on 16 vCPUs (AMD EPYC, Intel Xeon)."]}